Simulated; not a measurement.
{"material": "amorphous Ge₄₄Te₂₉Se₂₇", "family": "selector and phase-change alloys", "design": {"base": "Ge", "second": "Se", "second_percent": 27, "third": "Te", "third_percent": 29, "fourth": null, "fourth_percent": 0}, "nominal_atomic_percent": {"Ge": 44.0, "Se": 27.0, "Te": 29.0}, "method": "One cell of this glass, which learned potentials quenched from the melt and DFT then relaxed. One cell's values scatter about the glass's. The melts were cooled under a load, which was chosen to bring six trial glasses near their measured densities. So fast a quench leaves more disorder than a real glass has, and the composition may really crystallise or unmix. VASP then calculated the cells in r²SCAN+rVV10 at one k-point, without spin. A cell counts as relaxed if no force is over 0.15 eV/Å. A learned potential proposes how the ions follow a strain or a field, and directions in which it slides are pinned. That can leave one cell's modulus a fifth too high. The moduli are Voigt's averages, an upper bound. Neighbours are counted within 0.4 Å of the sum of their covalent radii but not across four-membered rings, and their means are over the atoms. The mean bond length averages each kind of bond's median. The formation energy is from the elements' crystals and molecules, whose runs had their own cutoff and k-meshes, with no correction. The electrons' responses are plain r²SCAN's. The spectrum is of independent electrons on a finer mesh, with the empty bands raised by HSE06's shift. Tauc's line is fitted where α is 100,000 to 400,000 per cm. The index is at 1550 nm, from that spectrum alone. The index leaves out the defects' absorption, below the Tauc gap or under 0.25 eV in r²SCAN. A nearly gapless cell's index can be a fifth from the others'.", "check_against_measurements": {"summary": "Against measurements on chalcogenide films and glasses, this method's mean error, and its root-mean-square error in a change, were: density 3% low and 4% (32 cases, and 1 with no value); Young's modulus 14% low and 20% (32 cases); index 7% high and 11% (18 cases); dielectric constant κ 4% high and 24% (8 cases, and 2 with no value); Tauc gap 22% low and 29% (27 cases). Over amorphous materials of all sorts, they were 1% high and 2% for 50 bond lengths, and 1% high and 13% for 53 coordination numbers. Between like materials the Tauc gap did no better than predicting no change. There were too few cases to judge dielectric constant κ. No formation energy or thermal conductivity was compared.", "properties": {"density": {"bar": "met", "least_change_taken_as_resolved": "10%"}, "Young's modulus": {"bar": "missed, with an error in a change of 20%, against a bar of 13% and 44% for predicting no change", "least_change_taken_as_resolved": "22%"}, "refractive index": {"bar": "missed, with an error in a change of 11%, against a bar of 3.5% and 22% for predicting no change", "least_change_taken_as_resolved": "13%"}, "mean bond length": {"bar": "missed, with an error in a change of 2.7% among films, against a bar of 2% and 22% for predicting no change", "least_change_taken_as_resolved": "4%"}, "mean coordination number": {"bar": "missed, with an error in a change of 13% (15% among films), against a bar of 10% and 69% for predicting no change", "least_change_taken_as_resolved": "17%"}}, "failed": {"Tauc gap, between like materials": "an error in a change of 29%, against a bar of 9% and 24% for predicting no change"}}, "atoms_in_the_cell": {"Ge": 44, "Se": 27, "Te": 29}, "density_g_per_cm3": 5.11, "youngs_modulus_gpa": 23.81, "mean_coordination": 2.82, "mean_bond_length_angstrom": 2.599, "formation_energy_ev_per_atom": -0.046, "bulk_modulus_gpa": 16.748, "shear_modulus_gpa": 9.426, "failures": [], "structure_from_the_learned_potential": {"cubic_cell_side_angstrom": 14.234, "positions_angstrom": {"Ge": [[12.594, 14.228, 12.522], [2.203, 10.017, 10.001], [4.519, 3.497, 13.103], [3.117, 0.585, 2.207], [2.157, 12.596, 0.17], [4.855, 6.158, 7.014], [9.418, 6.535, 11.117], [1.065, 11.923, 8.778], [13.595, 9.858, 13.169], [11.345, 11.586, 7.167], [1.322, 6.769, 2.933], [5.048, 4.994, 9.967], [5.681, 13.104, 13.562], [3.17, 0.325, 6.868], [12.877, 6.607, 5.473], [11.455, 1.147, 6.371], [2.626, 7.813, 12.908], [5.417, 3.442, 1.44], [7.366, 11.705, 10.676], [4.096, 10.592, 11.549], [6.072, 2.447, 7.203], [3.842, 6.708, 3.067], [7.914, 6.55, 1.345], [0.416, 2.52, 0.554], [8.016, 3.848, 12.953], [7.43, 10.609, 6.473], [13.392, 9.618, 3.868], [13.758, 1.492, 9.452], [13.34, 10.375, 6.209], [5.363, 8.857, 8.942], [6.604, 8.836, 4.785], [1.209, 4.612, 10.951], [10.597, 11.05, 2.164], [11.358, 8.284, 13.735], [13.609, 0.42, 3.872], [8.85, 12.831, 4.264], [12.017, 8.822, 9.463], [12.195, 4.398, 12.906], [14.147, 6.737, 0.775], [12.152, 4.293, 8.282], [11.156, 1.989, 1.143], [6.351, 5.097, 5.216], [6.38, 1.132, 10.466], [8.997, 13.787, 12.903]], "Se": [[9.669, 9.184, 1.069], [8.528, 14.031, 10.383], [6.848, 7.349, 7.947], [12.018, 7.697, 3.539], [3.103, 8.17, 8.712], [11.034, 12.413, 12.98], [13.436, 14.141, 6.433], [5.87, 9.032, 11.263], [7.534, 3.058, 5.42], [5.0, 12.794, 11.052], [12.972, 11.128, 2.053], [12.695, 4.041, 1.232], [5.704, 5.514, 12.319], [7.835, 3.999, 1.344], [0.157, 3.563, 8.053], [2.846, 0.616, 14.031], [9.964, 10.728, 4.483], [13.152, 0.457, 0.731], [6.515, 1.828, 12.975], [14.12, 2.705, 11.741], [1.16, 8.969, 0.403], [10.1, 6.065, 13.518], [4.561, 4.482, 3.626], [4.341, 7.965, 5.133], [5.389, 10.931, 7.841], [1.443, 8.992, 3.817], [7.675, 11.619, 13.209]], "Te": [[10.084, 9.176, 11.513], [1.456, 2.28, 3.275], [14.001, 8.073, 7.293], [7.267, 3.518, 9.332], [10.818, 5.34, 6.342], [2.184, 12.445, 2.769], [12.025, 5.973, 10.265], [5.819, 14.164, 7.575], [0.54, 12.25, 12.436], [12.799, 11.793, 9.576], [9.611, 13.453, 1.855], [0.504, 8.38, 11.117], [4.107, 10.848, 14.144], [1.901, 5.313, 13.68], [10.047, 9.282, 7.703], [10.832, 2.131, 8.789], [11.819, 2.481, 4.2], [3.565, 3.06, 6.953], [5.274, 7.419, 1.037], [5.601, 1.08, 2.676], [6.283, 12.293, 4.478], [8.134, 6.736, 4.143], [10.483, 2.309, 12.6], [3.408, 2.936, 10.618], [6.248, 10.165, 2.572], [9.136, 14.165, 6.446], [1.492, 11.459, 6.279], [0.679, 5.113, 4.851], [2.125, 0.0, 9.4]]}}, "structure_relaxed_by_dft": {"cubic_cell_side_angstrom": 14.316, "positions_angstrom": {"Ge": [[12.696, 0.079, 12.557], [2.159, 10.118, 10.112], [4.791, 3.638, 13.21], [3.09, 0.59, 2.211], [2.213, 12.667, 0.083], [4.766, 6.212, 6.908], [9.575, 6.543, 11.14], [1.024, 12.004, 8.784], [13.59, 10.007, 13.278], [11.336, 11.627, 7.158], [1.251, 6.701, 2.915], [5.219, 5.073, 10.1], [5.795, 13.145, 13.565], [3.109, 0.416, 6.839], [12.862, 6.558, 5.522], [11.506, 1.145, 6.487], [2.559, 8.064, 12.9], [5.46, 3.322, 1.472], [7.446, 11.787, 10.65], [4.156, 10.671, 11.583], [6.156, 2.46, 7.301], [3.781, 6.671, 3.093], [7.844, 6.627, 1.336], [0.508, 2.578, 0.573], [8.193, 3.953, 12.97], [7.394, 10.678, 6.54], [13.43, 9.596, 3.915], [13.818, 1.44, 9.737], [13.383, 10.393, 6.261], [5.305, 8.855, 8.956], [6.673, 8.911, 4.759], [1.306, 4.69, 10.997], [10.634, 11.098, 2.194], [11.444, 8.309, 13.776], [13.615, 0.416, 3.901], [8.866, 12.965, 4.326], [12.07, 8.955, 9.473], [12.377, 4.526, 13.037], [14.276, 6.759, 0.652], [12.217, 4.246, 8.466], [11.362, 2.033, 1.164], [6.363, 5.133, 5.217], [6.487, 1.153, 10.511], [9.041, 13.87, 13.044]], "Se": [[9.787, 9.193, 1.096], [8.612, 14.119, 10.472], [6.769, 7.322, 7.932], [12.006, 7.703, 3.593], [3.036, 8.152, 8.945], [11.136, 12.583, 13.078], [13.504, 14.198, 6.377], [5.969, 9.141, 11.23], [7.59, 3.129, 5.491], [5.052, 12.872, 11.048], [13.018, 11.202, 2.162], [12.883, 4.098, 1.283], [5.904, 5.661, 12.456], [7.801, 4.042, 1.313], [0.115, 3.427, 8.191], [2.904, 0.624, 14.091], [9.916, 10.789, 4.472], [13.332, 0.493, 0.684], [6.642, 1.902, 13.003], [0.003, 2.787, 11.906], [1.129, 9.091, 0.416], [10.13, 6.088, 13.582], [4.582, 4.416, 3.609], [4.379, 8.008, 5.113], [5.199, 10.845, 7.711], [1.392, 8.935, 3.829], [7.751, 11.623, 13.187]], "Te": [[10.135, 9.209, 11.573], [1.531, 2.336, 3.327], [14.002, 8.051, 7.315], [7.419, 3.545, 9.424], [10.851, 5.24, 6.481], [2.094, 12.528, 2.703], [12.208, 6.093, 10.3], [5.807, 14.234, 7.477], [0.598, 12.356, 12.431], [12.81, 11.933, 9.555], [9.634, 13.514, 1.842], [0.382, 8.494, 11.201], [4.182, 10.908, 14.189], [2.08, 5.476, 13.649], [10.021, 9.3, 7.753], [10.917, 2.062, 9.044], [11.662, 2.363, 4.191], [3.621, 3.113, 7.298], [5.207, 7.45, 1.077], [5.656, 0.916, 2.644], [6.255, 12.369, 4.498], [8.152, 6.757, 4.106], [10.653, 2.364, 12.679], [3.531, 3.015, 10.901], [6.25, 10.247, 2.54], [9.195, 14.18, 6.625], [1.53, 11.393, 6.325], [0.616, 5.085, 4.91], [2.122, 14.299, 9.379]]}}, "run_times": ["melt and quench on a learned NEP in LAMMPS, and an anneal on PET-MAD-S 1.6, 6 runs (100 atoms): 809 to 1,395 s each on 4 vCPUs (AMD EPYC).", "r²SCAN+rVV10 relaxation in VASP, 6 runs (100 atoms): 418 to 1,923 s each on 16 vCPUs (AMD EPYC).", "r²SCAN response to a field in VASP, 4 runs (100 atoms): 2,069 to 4,781 s each on 16 vCPUs (AMD EPYC).", "r²SCAN+rVV10 force constants in VASP, 4 runs (100 atoms): 441 to 720 s each on 16 vCPUs (AMD EPYC, Intel Xeon).", "r²SCAN+rVV10 elastic constants in VASP, 6 runs (100 atoms): 700 to 1,293 s each on 16 vCPUs (AMD EPYC).", "HSE06 levels in VASP, 4 runs (100 atoms): 196 to 257 s each on 16 vCPUs (AMD EPYC, Intel Xeon).", "r²SCAN optical spectrum in VASP, 4 runs (100 atoms): 615 to 1,130 s each on 16 vCPUs (AMD EPYC)."]}